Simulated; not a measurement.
{"formula": "TiCuSn4", "space_group": "P4/mcc", "property": "Bader charges", "method": {"name": "r²SCAN, with Bader's analysis of the density", "program": "our DFT code", "known_error": "In our tests on over 100 crystals, our DFT code's and VASP's mean charges of an element differed by 0.01 e in the median, and by about 0.3 e at most, in perchlorates, where our DFT code's match a calculation with all the electrons."}, "notes": ["A Bader charge is not an oxidation state: in a salt it's usually smaller, and in an alloy it also counts how the atoms share the space.", "Our own script averages the atoms' charges, and gives any maximum of the density on a bond between two like atoms of a non-metal or metalloid to those atoms.", "Electrons between the atoms, as in an electride, count as an atom's unless the density has a maximum there.", "The values leave out spin–orbit coupling.", "The remaining notes are on the crystal's structure and ground state.", "r²SCAN puts grey tin, the reference for Sn, about 0.1 eV per atom too far below white tin, the metal (against the real difference in Mehl et al., arXiv:2010.07168). So a metal's formation energy can be about 0.1 eV too high for each Sn atom, as our fit to measured intermetallics also finds, with a wide scatter. That changes its energy above the hull only where elemental Sn is a competing phase.", "r²SCAN can give a metal moments that are too large, or that the real one lacks, and can choose the wrong order."], "values": {"mean_charges_e": {"Ti": 0.93, "Cu": -0.18, "Sn": -0.19}, "mean_basin_volumes_Å3": {"Ti": 12.5, "Cu": 15.0, "Sn": 25.0}}, "structure": {"cell": {"a": 6.799, "c": 5.516}, "sites": [["Ti", "2a", 0, 0, 0.25], ["Cu", "2c", 0.5, 0.5, 0.25], ["Sn", "8m", 0.1623, 0.3432, 0]], "relaxed_in": "r²SCAN", "starting_structure": "a calculated one from the Alexandria database"}, "ground_state": {"method": "r²SCAN", "program": "our DFT code", "energy_above_hull_meV_per_atom": 147, "magnetic_order": "ferromagnetic"}, "run_times": {"this_property": ["Our DFT code, r²SCAN single point with Bader charges (12 atoms, 384 k-points, spin-polarised): 32 s on 16 vCPUs (AMD EPYC)."]}}